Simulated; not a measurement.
{"property": "adsorption energy", "adsorbate": "HfF4", "adsorbate_name": "hafnium tetrafluoride", "adsorbate_formula": "F4Hf", "surface": "bare θ-TaN(0001), ending in Ta", "series": ["Adsorption of compounds of Hf on bare θ-TaN(0001), ending in Ta, changing the ligands", "Adsorption of the compounds MF4 on bare θ-TaN(0001), ending in Ta, changing the central atom M"], "definition": "The energy of the slab with one adsorbate, less those of the relaxed clean slab and the free adsorbate, so that a negative one means binding. It has no zero-point, thermal or spin–orbit term.", "method": "Plane-wave PAW DFT, with a dipole correction and Gaussian smearing of 0.2 eV, extrapolated to none. r²SCAN+rVV10 relaxed the slabs at a cutoff of 570 eV with a shifted 2×2 mesh, and their energies are single points with a shifted 3×3 mesh. rev-vdW-DF2 and vdW-DF2 each relaxed the lowest structure and its references again, with no search of its own (so a looser form may be lower in it) and with the slab scaled to its own lattice, at 510 eV (570 for vdW-DF2). The free adsorbate is in a box, at Γ with 0.01 eV of smearing. The DFT code's cutoffs are the middle of a smooth edge, and its single points have its search for lower electronic states. The slab's runs have no spin.", "slab": "The slab was cut from the bulk crystal, with 7 atomic layers, and Ta outermost on both sides. The lowest 3 are held at the bulk's places. Its cell has 48 Ta and 36 N, and one adsorbate on one side, which is 1.12 per nm².", "search": "The learned potential PET-MAD with D3 and another learned potential proposed poses from 208 starts and 48 further moves. DFT took a few steps in 13 trials, and went on to relax 6. The search was for the whole molecule, and didn't look for its reactions, whose products may lie much lower. Starts were put in contact, so a barrier may lie between the gas and a structure here.", "known_errors": "Against 5 measured energies of small molecules on RuO₂, IrO₂ and TiN, r²SCAN+rVV10 failed our check. It missed them by 0.47 eV on average (41% of their mean), mostly binding too strongly. The other methods' errors in the energies were 31% in rev-vdW-DF2, 17% in vdW-DF2 and 36% in RPBE. None of those adsorbates had F or Hf. Against the RPA on its own structures, on Cu, Ru, Mo and TiN, r²SCAN+rVV10 bound molecules more strongly by 0.42 eV on average (44%, in 38 cases), and atoms and radicals by 0.45 eV (12%, in 17). rev-vdW-DF2 did so by 21% and 13%. In 70 random cases, two searches that were at least as thorough as this one differed by over 0.05 eV in five (by up to 1.2 eV, or about 50%), and in a sixth only one of them found a minimum with the molecule whole. So a lower structure is missed in a few per cent or more. In 25 cases, 1.3 to 2 times the area moved the energy by 0.02 eV on average (1%), and 0.19 at most. On ten metallic faces two more held layers moved CO's and O's energies by 0.06 eV on average (2%), and by 0.13 at most.", "notes": ["θ-TaN has the structure of WC, and isn't the usual hexagonal phase, ε. Barrier films are mostly cubic or amorphous.", "The energies here count from a higher, metastable form."], "adsorption_energy_eV": {"r²SCAN+rVV10": -2.23, "rev-vdW-DF2": -1.76, "vdW-DF2": -1.55}, "agreement": "The 3 functionals agree on the sign. They span 0.68 eV, or 30% of r²SCAN+rVV10's value.", "lower_product_from_another_start": {"about": "So in r²SCAN+rVV10 the whole adsorbate is at best metastable. The barrier to this wasn't calculated and may be high, and other products may lie lower.", "binding": "It is split into F3Hf (bonded to the surface's Ta) and F (bonded to the surface's Ta). Within the adsorbate 1 Hf–F bond opened.", "energy_from_the_same_zero_eV": {"r²SCAN+rVV10": -2.89, "rev-vdW-DF2": -2.27, "vdW-DF2": -1.9}}, "log10_of_the_desorption_rate_per_s": {"about": "Only an estimate, which takes the binding energy for the barrier. Its prefactor of 1e16 per second is assumed, and could be off by two or three powers of ten. Each 0.1 eV of error in the energy is about another, and r²SCAN+rVV10 mostly binds too strongly, so the true rate is probably higher, and may lie outside the range. A reaction may come first.", "150 °C": {"r²SCAN+rVV10": -11, "range_over_the_functionals": [-11, -2]}, "300 °C": {"r²SCAN+rVV10": -4, "range_over_the_functionals": [-4, 2]}}, "in_r²SCAN+rVV10": {"geometry": {"about": "A bond here is a distance within 0.4 Å of the sum of two covalent radii, or 0.3 Å with H.", "binding": "Its Hf is bonded to 1 Ta of the surface; 3 of its F are each bonded to 1 Ta of the surface.", "bonds_to_the_surface": {"adsorbate Hf (which had bonds to 4 F) to surface Ta (which had 3 N among its neighbours)": {"ang": [2.77], "bond_index_ICOBI": [0.68]}, "adsorbate F (which had bonds to 1 Hf) to surface Ta (which had 3 N among its neighbours)": {"ang": [2.08, 2.12, 2.15], "bond_index_ICOBI": [0.4, 0.4, 0.37]}}, "height_of_its_lowest_F_over_the_outermost_Ta_ang": 2.12, "its_most_changed_bonds_free_and_adsorbed_ang": {"Hf–F": [[1.886, 2.132], [1.886, 2.101], [1.886, 2.049], [1.886, 1.9]]}, "largest_move_in_the_slab_but_for_H_ang": {"Ta": 0.17}, "shortest_distance_to_its_periodic_images_ang": 6.05}, "parts_of_the_energy_eV": {"straining_the_slab": 0.72, "straining_the_adsorbate": 3.46, "between_its_periodic_images_without_the_slab": -0.02, "joining_the_two_in_those_shapes": -6.39}, "rVV10's_term_within_the_whole_eV": -0.46, "bader_charges_e": {"net_on_the_adsorbate's_atoms": -0.87, "at_its_closest_bonds_before_and_after": {"adsorbate Hf (which had bonds to 4 F)": [2.78, 2.15], "adsorbate F (which had bonds to 1 Hf)": [-0.69, -0.75], "surface Ta (which had 3 N among its neighbours)": [0.79, 0.59]}}, "dipole_of_the_free_adsorbate_debye": 0.01, "work_function_clean_and_covered_eV": [5.23, 5.14], "d_band_centre_of_the_clean_site_from_the_fermi_level_eV": {"Ta": 1.42}, "vibrations": {"about": "Harmonic and unscaled. The slab is fixed but for atoms bonded to the adsorbate (unless 6.5 or more times as heavy as their partner), so some modes are partly the slab's. The zero-point change is with all of it fixed. The adsorbed list has only modes with over 12% of their kinetic energy on the adsorbate. Modes against the surface are rough, and those under 100 cm⁻¹ aren't listed.", "free_per_cm": [682, 663, 661, 661, 173, 173, 164, 163, 163], "adsorbed_per_cm": [635, 457, 391, 375, 368, 303, 296, 224, 218, 187, 139, 128, 103], "change_of_zero_point_energy_on_adsorption_eV": 0.02}, "other_relaxed_structures": [{"binding": "Its Hf is bonded to 1 Ta of the surface; 2 of its F are each bonded to 1 Ta of the surface.", "closest_bonds": ["adsorbate Hf (which had bonds to 4 F) to surface Ta (which had 3 N among its neighbours), 2.90 Å", "adsorbate F (which had bonds to 1 Hf) to surface Ta (which had 3 N among its neighbours), 2.04 Å"], "energy_from_the_same_zero_eV": -2.17}, {"binding": "Its Hf is bonded to 1 Ta of the surface; 2 of its F are each bonded to 1 Ta of the surface; 1 of its F is bonded to 2 Ta of the surface.", "closest_bonds": ["adsorbate Hf (which had bonds to 4 F) to surface Ta (which had 3 N among its neighbours), 2.88 Å", "adsorbate F (which had bonds to 1 Hf) to surface Ta (which had 3 N among its neighbours), 2.18 Å"], "energy_from_the_same_zero_eV": -2.06}], "structure": {"about": "In Å, from the slab's nearest atom, with z along the outward normal.", "cell_ang": [[10.15, 0.0, 0.0], [-5.075, 8.79, 0.0], [0.0, 0.0, 30.0]], "adsorbate": ["Hf 1.78 -1.02 2.37", "F 0.02 -0.02 2.08", "F 2.86 -1.71 3.78", "F 2.39 0.98 2.20", "F 0.31 -2.55 2.19"], "nearest_atoms_of_the_slab": ["Ta 0.00 0.00 0.00", "Ta 0.12 -2.98 0.12", "Ta 2.60 1.37 0.10", "Ta 2.66 -1.57 -0.20", "Ta -2.51 1.43 -0.06", "Ta 0.05 2.90 -0.07", "Ta -2.50 -1.51 -0.07", "Ta 2.62 -4.45 -0.06", "Ta 5.17 -0.09 -0.06", "N 0.90 -1.52 -1.50"]}}, "as_the_other_functionals_relaxed_it": {"rev-vdW-DF2": {"lattice_longer_by_percent": 0.3, "bond_from_its_Hf_to_Ta_ang": 2.78}, "vdW-DF2": {"lattice_longer_by_percent": 2.7, "bond_from_its_Hf_to_Ta_ang": 2.85}}, "orbital_levels_from_the_vacuum_eV": {"about": "An empty level within 1.2 eV of the vacuum is left out.", "r²SCAN+rVV10": {"free_adsorbate": {"highest_filled": -10.6, "lowest_empty": -1.22}}}, "runs_below": "They are those on the slab with its adsorbate, and any that ran out of memory. The references' had like inputs, and are left out with their warnings. The first steps were stopped after six on purpose, which the DFT code can call a failure.", "run_times": ["relaxations with a learned potential, and not DFT (89 atoms): 19 s on one shared H100.", "search for poses with the learned potential PET-MAD-S 1.6.0 and D3 (89 atoms): 761 s on 16 vCPUs (AMD EPYC).", "r²SCAN+rVV10 first steps from several poses in the DFT code, 4 runs (89 atoms): 752 to 2,431 s each on 8 vCPUs (AMD EPYC, Intel Xeon).", "r²SCAN+rVV10 relaxation, 3 runs (89 atoms): 106 to 453 s each on 8 vCPUs (AMD EPYC).", "r²SCAN+rVV10 forces at displaced structures, for vibrations, in the DFT code (89 atoms): 4,968 s on 8 vCPUs (Intel Xeon).", "run in the DFT code that needed more memory, 2 runs: 762 to 1,714 s each on 8 vCPUs (AMD EPYC, Intel Xeon).", "r²SCAN+rVV10 single point (89 atoms): 778 s on 16 vCPUs (Intel Xeon).", "r²SCAN+rVV10 single point, 4 runs (89 atoms): 626 to 2,200 s each on 8 vCPUs (AMD EPYC, Intel Xeon).", "rev-vdW-DF2 relaxation, 2 runs (89 atoms): 242 to 658 s each on 8 vCPUs (AMD EPYC, Intel Xeon).", "rev-vdW-DF2 single point, 2 runs (89 atoms): 137 to 395 s each on 8 vCPUs (AMD EPYC, Intel Xeon).", "vdW-DF2 relaxation, 2 runs (89 atoms): 210 to 609 s each on 8 vCPUs (AMD EPYC, Intel Xeon).", "vdW-DF2 single point, 2 runs (89 atoms): 299 to 511 s each on 8 vCPUs (Intel Xeon)."]}